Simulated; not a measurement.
{"formula": "Ba2GaZrSe5", "space_group": "Cmc2_1", "property": "orbital make-up of the electronic states", "method": {"name": "r²SCAN+rVV10, with Löwdin's projections of the states", "program": "our DFT code", "known_error": "In our tests on 61 crystals, our DFT code and VASP agreed within 0.05 eV on a centre and 1 point on a share nine times in ten, but another choice of orbitals often changes a share by 10 to 60% of itself, and typically moves a centre by 0.1 eV, or by 0.3 for an early metal's d and 0.7 for a metal's p."}, "notes": ["Our DFT code projects the states on free atoms' orbitals, made orthogonal by Löwdin's method, and our own script averages over energy, so counts and shares are approximate.", "A shell's centre is the mean energy of the middle 80% of its filled states, over all its element's atoms, and its marks are the means around their 10% and 90% points. Its count includes its share of the bonds, so a formally empty shell has one too.", "Energies are from the Fermi level, and states are counted down to −17 eV. A shell may have gaps between its marks, so its centre is a mean and needn't be a level. Weight in a distant band can pull a mark far out, and the centre too.", "Densities of states are of both spins, and are converged to about 5%, except beside narrow peaks and in dips. Those at the Fermi level are averaged over about 0.1 eV, so beside a steep edge they take in its tail.", "The rest of the states lies in shells that aren't named, such as most elements' outer s, or in no orbital, as between the atoms. Most metals' empty p shells aren't projected on, so their neighbours' counts and shares take in part of that weight.", "The empty d shell of Ba is projected on for the shares, and not for the counts.", "The d shell of Ba is wide enough to take in part of the neighbours' states, so its weight at the Fermi level can be too high.", "These states are calculated without spin–orbit coupling, which would split Ba 5p and Se 4p."], "structure": {"cell": {"a": 4.214, "b": 18.397, "c": 12.997}, "sites": [["Ba", "4a", 0, 0.1201, 0], ["Ba", "4a", 0, 0.1317, 0.3766], ["Ga", "4a", 0, 0.4441, 0.2534], ["Zr", "4a", 0, 0.2066, 0.6715], ["Se", "4a", 0, 0.0509, 0.6546], ["Se", "4a", 0, 0.2949, 0.0352], ["Se", "4a", 0, 0.3117, 0.3149], ["Se", "4a", 0, 0.3471, 0.6857], ["Se", "4a", 0, 0.5017, 0.4169]], "relaxed_in": "r²SCAN+rVV10", "starting_structure": "a calculated one from the Alexandria database"}, "values": {"filled_shells": {"Ba 5p": {"electrons_per_atom": 6.0, "centre_eV": -14.13, "lower_mark_eV": -14.9, "upper_mark_eV": -13.1}, "Ga 4s": {"electrons_per_atom": 1.2, "centre_eV": -8.07, "lower_mark_eV": -14.8, "upper_mark_eV": -2.2}, "Ga 4p": {"electrons_per_atom": 1.7, "centre_eV": null, "lower_mark_eV": null, "upper_mark_eV": -3.2}, "Zr 4d": {"electrons_per_atom": 2.7, "centre_eV": null, "lower_mark_eV": null, "upper_mark_eV": -0.3}, "Se 4p": {"electrons_per_atom": 4.9, "centre_eV": -3.84, "lower_mark_eV": -5.7, "upper_mark_eV": -2.6}}, "states_at_the_fermi_level_per_eV_per_atom": 0.23, "mean_states_per_eV_per_atom_in_ranges_from_the_fermi_level": {"−1.5 to 0 eV": 0.074, "−0.3 to 0 eV": 0.22, "0 to 0.3 eV": 0.49, "0 to 1.5 eV": 0.51}, "shares_at_the_fermi_level_percent": {"Zr 4d": 47, "Se 4p": 17, "Ga 4s": 15, "Ba 5d": 7, "Ga 4p": 6, "the rest": 8}, "states_at_the_fermi_level_per_eV_per_atom_of_its_element": {"Ba 5d": 0.074, "Ga 4s": 0.31, "Ga 4p": 0.13, "Zr 4d": 0.99, "Se 4p": 0.071}}, "ground_state": {"method": "r²SCAN+rVV10", "program": "our DFT code", "energy_above_hull_meV_per_atom": 70, "magnetic_order": "none"}, "notes_on_the_results": {"notes": ["Part of Ga 4p lies far down, among the s bands, which pull its lower mark down to −14.7 eV, and can pull its centre too, which comes out at −7.27 eV, so neither is given as a value.", "Part of Zr 4d lies far down, among the s bands, which pull its lower mark down to −9.4 eV, and can pull its centre too, which comes out at −3.83 eV, so neither is given as a value.", "Within 1.5 eV of the Fermi level the density of states, per eV and atom and averaged over about 0.1 eV, is highest (1.04) at +0.70 eV. It stays above half of that from +0.18 to +0.83 eV. Unaveraged, it is under 0.002, as in a gap or a very light band, from about −2.02 to −0.77 eV."]}, "run_times": {"this_property": ["Our DFT code, r²SCAN+rVV10 single point with density of states, 2 runs (18 atoms, 243 k-points, 1,280-point k-mesh for the density of states): 4.0 to 4.9 min each on 16 vCPUs (AMD EPYC).", "Of these, the runs added for the analysis of the shells (methods run: r²SCAN+rVV10) used 64 vCPU-minutes.", "Of these, the runs added for the analysis of the Fermi level (methods run: r²SCAN+rVV10) used 78 vCPU-minutes.", "A calculation may also rest on runs that weren't added for it."]}}